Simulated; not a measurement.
{"formula": "Hg2O2HBr", "space_group": "Cmmm", "property": "relaxed structure and formation energy", "method": {"name": "r²SCAN", "program": "dft", "known_error": "On oxides and halides in our tests, it missed measured formation enthalpies by 0.07 eV per atom and volumes by 1% on average. Its competing phases and elements may have used any of our builds. Put on one zero, their energies agreed within 0.13 meV per atom in nine of ten, but about one magnetic run in fifty ended in another state."}, "notes": ["The values with spin–orbit coupling rest on a further run, with no atom moved. All the others leave it out.", "The hull is built from a list of measured and predicted phases of these elements, in the same method. Most of those were relaxed by a learned potential and then loosely by DFT, which in a few left the potential's cell as it was.", "Our list of phases has no other structure of this formula, so none was compared.", "The gap in r²SCAN is typically 20 to 30% too narrow, by our tests.", "With spin–orbit coupling a gap in r²SCAN is usually too narrow, so it needn't be nearer the real one than the gap without."], "structure": {"cell": {"a": 6.961, "b": 8.699, "c": 3.84}, "sites": [["Hg", "4e", 0.25, 0.25, 0], ["O", "4i", 0, 0.1361, 0], ["H", "2a", 0, 0, 0], ["Br", "2c", 0.5, 0, 0.5]], "relaxed_in": "r²SCAN", "before_relaxation": {"source": "a calculated one from the Alexandria database", "space_group": "Cmc2_1", "cell": {"a": 8.809, "b": 7.148, "c": 8.019}, "sites": [["Hg", "8b", 0.244, 0.1824, 0], ["O", "8b", 0.136, 0.4366, 0.0108], ["H", "4a", 0, 0.4383, 0.0091], ["Br", "4a", 0, 0.0571, 0.3066]]}}, "values": {"formation_energy_eV_per_atom": -0.563, "energy_above_hull_meV_per_atom": 45, "cohesive_energy_eV_per_atom": 2.28, "band_gap_eV": 1.36, "gap_is_direct": false, "least_direct_gap_eV": 1.61, "density_g_per_cm3": 7.34, "volume_Å3_per_atom": 19.37, "magnetic_order": "none", "formation_energy_with_spin_orbit_eV_per_atom": -0.565, "band_gap_with_spin_orbit_eV": 1.23, "least_direct_gap_with_spin_orbit_eV": 1.6, "dimensions_of_bonding": 3, "is_polar": false, "nearest_neighbours_Å": {"O–H": 1.18, "Hg–O": 2.0, "Hg–Br": 3.38}, "neighbours": {"Hg": "2 O at 2.00 Å (180° apart) and 4 Br at 3.38 Å", "O": "1 H at 1.18 Å and 2 Hg at 2.00 Å (Hg–O–Hg 121°)", "H": "2 O at 1.18 Å (180° apart)", "Br": "8 Hg at 3.38 Å"}, "shortest_distances_of_other_pairs_Å": {"Hg–Hg": 3.48}, "lowest_mixture_of_other_formulas": [{"formula": "Hg5O4Br2", "space_group": "Ibam", "share_of_atoms": 0.688, "formation_energy_eV_per_atom": -0.453, "structure_is_from": "the Materials Project"}, {"formula": "H2O", "space_group": "Cmc2_1", "share_of_atoms": 0.25, "formation_energy_eV_per_atom": -1.045, "structure_is_from": "the Materials Project"}, {"formula": "HgBr2", "space_group": "Cmc2_1", "share_of_atoms": 0.062, "formation_energy_eV_per_atom": -0.57, "structure_is_from": "the Materials Project"}], "energy_above_that_mixture_meV_per_atom": 45}, "notes_on_the_results": {"notes": ["DFT reaches this structure both by itself and after a learned potential has taken the relaxation's first steps. No distortion of lower symmetry was looked for, except any that an order of spins or orbitals brings, so the crystal may be unstable against one.", "The crystal's relaxation began in space group Cmc2_1 with 12 atoms in the primitive cell, and ended within 0.03 Å of the higher symmetry of space group Cmmm.", "Through its 2 O and 4 Br, Hg shares faces with 2 Hg, edges with 6 Hg, and corners with 12 Hg (Hg–Br–Hg 100 to 180°).", "The formation energy is relative to solid Hg, O₂ molecules, H₂ molecules and solid Br₂.", "No moments survive from a start with parallel spins.", "The band gap is indirect, from the zone-boundary point k = (0, 1, 0) to Γ. The least direct gap lies at Γ. Here k is in the reciprocal axes of the conventional cell."]}, "run_times": {"relaxation_and_ground_state": ["The learned potential PET-MAD, first guess at the structure, which DFT may not use (12 atoms): 9 s on 4 vCPUs (AMD EPYC).", "r²SCAN single point, 4 runs: from 3 s (6 atoms, 54 k-points) to 24 s (12 atoms, 48 k-points, spin-polarised) on 4 vCPUs (Intel Xeon), summing to 57 s.", "r²SCAN relaxation, 4 runs: from 6 s (6 atoms, 80 k-points, 2 steps) to 27 s (12 atoms, 48 k-points, 8 steps) on 4 vCPUs, summing to 63 s.", "r²SCAN relaxation (12 atoms, 192 k-points, 2 steps): 7 s on 16 vCPUs (Intel Xeon).", "r²SCAN single point with band energies, 2 runs (6 atoms, 80 k-points): 5 s (bands at 8 k-points) and 7 s (bands at 102 k-points) on 4 vCPUs (Intel Xeon).", "r²SCAN+SOC single point with band energies (6 atoms, 54 k-points, bands at 11 k-points): 9 s on 4 vCPUs (Intel Xeon).", "r²SCAN+SOC single point with band energies (6 atoms, 54 k-points, with a search for the band edges over many further k-points): 7 s on 16 vCPUs (Intel Xeon).", "Together these used 14 vCPU-minutes."]}}